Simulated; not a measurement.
{"formula": "Tl4Ta2S11", "space_group": "P-1", "property": "relaxed structure and ground state", "method": {"name": "B3LYP", "program": "dft", "in_general": "The crystal is relaxed with density functional theory in a plane-wave PAW code, using B3LYP, a hybrid functional that was fitted to molecules, with a fifth of exact exchange, with spin. DFT starts from a learned potential's guess (PET-MAD or PET-OMat) where that lies near the starting structure, and from the starting structure too where the guess goes far. A few collinear magnetic orders are tried wherever a moment survives, and the relaxation keeps the starting symmetry unless such an order lowers it. All this is at 0 K, for perfectly ordered crystals, without zero-point energy, spin–orbit coupling, a Hubbard U or long-range dispersion forces. Here r²SCAN relaxes each crystal first and searches its magnetic orders. B3LYP then relaxes it again on a coarser k-mesh, and its energy is corrected to the usual mesh by the change that r²SCAN shows between the two. In HSE06, where we tested it, that leaves an error of about 2 meV per atom in an insulator, and up to 20 in a metal. Where both functionals give a crystal no moments and a gap of over 0.15 eV, and r²SCAN shows that the coarser mesh displaces its structure, that is corrected in the same way.", "caveats": ["Spin–orbit coupling, which is left out, may narrow this gap. In our tests on 202 insulators with thallium, pooled over methods from PBE and r²SCAN to hybrids and G₀W₀, it took 0.15 eV off the gap in the median, and up to 1.0."]}, "structure": {"cell": {"a": 8.5, "b": 9.588, "c": 13.831, "alpha": 71.79, "beta": 88.62, "gamma": 83.82}, "sites": [["Tl", "2i", -0.0068, 0.251, 0.3939], ["Tl", "2i", 0.2776, 0.5788, 0.9137], ["Tl", "2i", 0.2861, 0.039, 0.9192], ["Tl", "2i", 0.4625, 0.244, 0.5313], ["Ta", "2i", 0.1636, 0.8903, 0.3068], ["Ta", "2i", 0.3723, 0.6472, 0.1892], ["S", "2i", 0.0139, 0.3005, 0.6226], ["S", "2i", 0.0758, 0.9303, 0.7561], ["S", "2i", 0.1173, 0.5909, 0.1422], ["S", "2i", 0.1199, 0.8151, 0.1256], ["S", "2i", 0.1381, 0.1251, 0.1698], ["S", "2i", 0.2236, 0.9542, 0.4476], ["S", "2i", 0.2232, 0.6146, 0.3815], ["S", "2i", 0.4135, 0.4987, 0.6921], ["S", "2i", 0.4476, 0.3784, 0.2484], ["S", "2i", 0.4422, 0.8605, 0.2447], ["S", "2i", 0.4986, 0.2883, 0.964]], "relaxed_in": "B3LYP", "starting_structure": "a measured one from the Crystallography Open Database", "before_relaxation": {"space_group": "P-1", "cell": {"a": 7.837, "b": 8.902, "c": 13.176, "alpha": 72.69, "beta": 88.74, "gamma": 85.67}, "sites": [["Tl", "2i", 0.0016, 0.2809, 0.382], ["Tl", "2i", 0.249, 0.5836, 0.9148], ["Tl", "2i", 0.2805, 0.0342, 0.9317], ["Tl", "2i", 0.4362, 0.2377, 0.5264], ["Ta", "2i", 0.1626, 0.8912, 0.3095], ["Ta", "2i", 0.3792, 0.6347, 0.1955], ["S", "2i", 0.027, 0.3195, 0.6167], ["S", "2i", 0.0966, 0.9327, 0.7501], ["S", "2i", 0.104, 0.5601, 0.1519], ["S", "2i", 0.107, 0.8018, 0.13], ["S", "2i", 0.1286, 0.1423, 0.1677], ["S", "2i", 0.2274, 0.9607, 0.4554], ["S", "2i", 0.2299, 0.5995, 0.3903], ["S", "2i", 0.3858, 0.5087, 0.6865], ["S", "2i", 0.4588, 0.3504, 0.2578], ["S", "2i", 0.4595, 0.8722, 0.243], ["S", "2i", 0.4888, 0.2976, 0.967]]}}, "values": {"volume_Å3_per_atom": 31.3, "density_g_per_cm3": 4.78, "formation_energy_eV_per_atom": -0.71, "band_gap_eV": 2.87, "least_direct_gap_eV": 2.9, "magnetic_order": "none"}, "measured": ["Measured at an unlisted temperature: a = 7.837 Å, b = 8.902 Å, c = 13.176 Å, α = 72.69°, β = 88.74° and γ = 85.67° (Teske and Bensch, Zeitschrift für anorganische und allgemeine Chemie 627, 385, 2001; COD 1535383). The relaxed volume is 21.6% larger. In the measured cell, the relaxed fractional coordinates put every atom within 0.30 Å of its measured place."], "notes_on_the_results": {"notes": ["Relaxed Tl₄Ta₂S₁₁: space group P-1, 34 atoms in the primitive cell, 31.30 Å³ per atom, 4.78 g/cm³", "Neighbours: Tl1 has 4 S at 3.16 to 3.35 Å [TlS₄, all to one side, with angles of 69 to 154°; 1 more S at 3.80 Å]. Tl2 has 6 S at 3.08 to 3.66 Å [1 more S at 4.07 Å]. Tl3 has 6 S at 3.20 to 3.57 Å [1 more S at 3.95 Å]. Tl4 has 4 S (1 at 3.04, 1 at 3.07 and 2 at 3.52 Å, the nearest two 73° apart) [TlS₄, all to one side, with angles of 59 to 136°; 2 more S at 3.72 to 3.77 Å]. Ta1 and Ta2 have 7 S (6 at 2.30 to 2.53 and 1 at 2.86 Å) [distorted TaS₇ pentagonal bipyramid]. S1, S3 and S9 have 1 S at 2.09 to 2.10 Å, 1 Ta at 2.44 to 2.47 Å (S–S–Ta 65 to 68°) and 1 Tl at 3.17 to 3.44 Å. S2 has 1 S at 2.10 Å, 1 Ta at 2.50 Å (S–S–Ta 63°) and 3 Tl (1 at 3.19, 1 at 3.38 and 1 at 3.66 Å). S4 has 1 S at 2.09 Å, 2 Ta at 2.53 and 2.86 Å and 2 Tl at 3.37 and 3.57 Å. S5 has 1 S at 2.10 Å and 1 Ta at 2.44 Å (S–S–Ta 66°). S6 has 1 Ta at 2.30 Å and 3 Tl (1 at 3.07, 1 at 3.16 and 1 at 3.17 Å). S7 has 1 S at 2.09 Å, 2 Ta at 2.52 and 2.86 Å and 1 Tl at 3.52 Å. S8 has 1 S at 2.10 Å, 1 Ta at 2.48 Å (S–S–Ta 65°) and 2 Tl at 3.52 Å. S10 has 2 Ta at 2.52 and 2.53 Å (89° apart) and 2 Tl at 3.04 and 3.20 Å. S11 has 1 Ta at 2.30 Å and 4 Tl at 3.08 to 3.40 Å. The shortest Ta–Ta distance is 3.54 Å and Tl–Ta 3.80 Å.", "Formation energy: −0.710 eV per atom, from hcp Tl (space group P6_3/mmc), bcc Ta (space group Im-3m) and orthorhombic S₈ (space group Fddd).", "Magnetism: no moments.", "r²SCAN had relaxed the crystal to 26.78 Å³ per atom.", "Band gap (B3LYP): 2.87 eV, indirect, from a point near k = (−0.12, 0.28, 0.07) to a point near k = (−0.27, 0.44, 0.51). At their nearest, the two edges' k-points lie 0.24 Å⁻¹ apart. The least direct gap is 2.90 eV, at a point near k = (−0.14, 0.35, 0.05). Spin–orbit coupling, which is left out, may narrow this gap. In our tests on 202 insulators with thallium, pooled over methods from PBE and r²SCAN to hybrids and G₀W₀, it took 0.15 eV off the gap in the median, and up to 1.0. On this structure r²SCAN's gap is 1.87 eV, and its least direct gap is 1.90 eV. Here k is in the reciprocal axes of the conventional cell."]}, "run_times": {"this_calculation": ["The learned potential PET-MAD, first guess at the structure, which DFT may not use (34 atoms): 15 s on 4 vCPUs (Intel Xeon).", "r²SCAN single point, 3 runs (34 atoms): from 12 s (8 k-points) to 44 s (18 k-points, spin-polarised) on 16 vCPUs, summing to 86 s.", "r²SCAN relaxation, 2 runs (34 atoms): 40 s (18 k-points, 9 steps) and 45 s (60 k-points, 2 steps) on 16 vCPUs.", "B3LYP relaxation, 2 runs (34 atoms, 8 k-points): 53 s (2 steps) and 2.8 min (9 steps) on 32 vCPUs (AMD EPYC).", "r²SCAN single point with band energies, 4 runs (34 atoms, 12 k-points): from 19 s (bands at 15 k-points) to 52 s (bands at 78 k-points) on 16 vCPUs, summing to 2.2 min.", "B3LYP single point with band energies (34 atoms, 4 k-points, bands at 4 k-points): 53 s on 32 vCPUs (AMD EPYC).", "Together these used 3.8 vCPU-hours."]}}